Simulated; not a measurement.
{"formula": "C16H12O9", "space_group": "P-1", "property": "Bader charges", "method": {"name": "r²SCAN+rVV10, with Bader's analysis of the density", "program": "our DFT code", "known_error": "In our tests on over 100 crystals, our DFT code's and VASP's mean charges of an element differed by 0.01 e in the median, and by about 0.3 e at most, in perchlorates, where our DFT code's match a calculation with all the electrons."}, "notes": ["Sites are numbered by element in the order of the structure's list, and are given only where an element's atoms differ by 0.05 e or more.", "A Bader charge is not an oxidation state: in a salt it's usually smaller, and in an alloy it also counts how the atoms share the space.", "Our own script averages the atoms' charges, and gives any maximum of the density on a bond between two like atoms of a non-metal or metalloid to those atoms.", "The remaining notes are on the crystal's structure and ground state.", "In a crystal of molecules, the gap in r²SCAN+rVV10 was typically 35 to 45% narrower than by G₀W₀ in our tests."], "values": {"mean_charges_e": {"C": 0.42, "H": 0.37, "O": -1.24}, "charges_of_unlike_sites_e": {"C1": -0.02, "C2": -0.01, "C3": -0.02, "C4": 0.02, "C5": 0.0, "C6": 1.73, "C7": -0.03, "C8": 0.0, "C9": -0.01, "C10": -0.01, "C11": 1.66, "C12": -0.03, "C13": 0.0, "C14": 1.72, "C15": 0.01, "C16": 1.67, "H1": 0.64, "H2": 0.11, "H3": 0.66, "H4": 0.09, "H5": 0.64, "H6": 0.1, "H7": 0.09, "H8": 0.09, "H9": 0.09, "H10": 0.67, "H11": 0.66, "H12": 0.66}, "mean_basin_volumes_Å3": {"C": 8.9, "H": 3.8, "O": 17.2}}, "structure": {"cell": {"a": 6.69, "b": 11.115, "c": 11.223, "alpha": 117.16, "beta": 100.69, "gamma": 92.58}, "sites": [["C", "2i", 0.0433, 0.4758, 0.2015], ["C", "2i", 0.0585, 0.7031, 0.221], ["C", "2i", 0.0995, 0.2717, 0.7103], ["C", "2i", 0.1156, 0.4988, 0.7281], ["C", "2i", 0.1291, 0.577, 0.1762], ["C", "2i", 0.1332, 0.3455, 0.163], ["C", "2i", 0.185, 0.3719, 0.6858], ["C", "2i", 0.2068, 0.5984, 0.6929], ["C", "2i", 0.2424, 0.7391, 0.7826], ["C", "2i", 0.2567, 0.552, 0.5651], ["C", "2i", 0.3012, 0.5508, 0.1062], ["C", "2i", 0.3152, 0.8319, 0.7439], ["C", "2i", 0.3324, 0.6436, 0.5268], ["C", "2i", 0.3446, 0.9793, 0.8498], ["C", "2i", 0.3582, 0.7841, 0.6133], ["C", "2i", 0.4173, 0.8795, 0.5636], ["H", "2i", 0.0643, 0.0378, 0.1812], ["H", "2i", 0.1292, 0.7798, 0.2017], ["H", "2i", 0.1494, 0.1769, 0.0035], ["H", "2i", 0.1565, 0.1745, 0.6764], ["H", "2i", 0.2288, 0.1663, 0.2363], ["H", "2i", 0.2184, 0.7777, 0.8856], ["H", "2i", 0.23, 0.444, 0.4921], ["H", "2i", 0.3097, 0.352, 0.6335], ["H", "2i", 0.3651, 0.6054, 0.426], ["H", "2i", 0.3647, 0.9984, 0.1524], ["H", "2i", 0.457, 0.608, 0.0116], ["H", "2i", 0.4639, 0.1032, 0.5719], ["O", "2i", 0.0707, 0.256, 0.0321], ["O", "2i", 0.1979, 0.0264, 0.8995], ["O", "2i", 0.2102, 0.073, 0.2251], ["O", "2i", 0.2444, 0.3259, 0.25], ["O", "2i", 0.349, 0.6402, 0.0666], ["O", "2i", 0.3912, 0.4515, 0.0881], ["O", "2i", 0.3882, -0.0001, 0.6187], ["O", "2i", 0.4758, 0.9471, 0.104], ["O", "2i", 0.4973, 0.8253, 0.4558]], "relaxed_in": "r²SCAN+rVV10", "starting_structure": "a measured one from the Crystallography Open Database"}, "ground_state": {"method": "r²SCAN+rVV10", "program": "our DFT code", "energy_above_hull_meV_per_atom": 159, "magnetic_order": "none"}, "notes_on_the_results": {"notes": ["The basins leave out 5% of the cell, where the density is under 0.001 electrons per bohr³.", "The remaining notes are on the crystal's structure and ground state.", "Its volume ends 7% smaller than in the measured structure from which it began. The calculation leaves out thermal and zero-point expansion."]}, "run_times": {"this_property": ["Our DFT code, r²SCAN+rVV10 single point with Bader charges (74 atoms, 72 k-points): 37 s on 16 vCPUs (AMD EPYC)."]}}